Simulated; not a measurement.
{"formula": "Mg2SnO4", "space_group": "Pbam", "property": "elastic stiffness", "method": {"name": "r²SCAN, from the stresses under strains of about 1% with the atoms relaxed, at 0 K", "program": "dft", "known_error": "In our tests of r²SCAN on semiconductors and insulators without moments, the bulk modulus was typically 6% from the measured one (167 crystals), and the shear modulus 4%, mostly too high (57)."}, "notes": ["The constants are the independent ones, in Voigt's notation, with x along a and y in the plane of a and b.", "The first three moduli are a polycrystal's, as Hill's means of Reuss's and Voigt's bounds, and they give the sound speeds and the Debye temperature. The hydrostatic bulk modulus is a single crystal's, in the limit of zero pressure. The minimum conductivity is Cahill's estimate of what vibrations alone would carry in the same solid fully disordered, at high temperature, and isn't the crystal's.", "An elastically stable crystal can still have unstable vibrations.", "The values leave out spin–orbit coupling.", "The remaining notes are on the crystal's structure and ground state.", "The gap in r²SCAN is typically 20 to 30% too narrow, by our tests."], "caution": "The crystal's structure or ground state is in some doubt; see the notes after the results.", "values": {"bulk_modulus_GPa": 149, "shear_modulus_GPa": 89.9, "young_modulus_GPa": 224, "poisson_ratio": 0.25, "elastically_stable": true, "elastic_constants_GPa": {"C11": 303, "C12": 77.6, "C13": 41.7, "C22": 274, "C23": 101, "C33": 326, "C44": 107, "C55": 44.9, "C66": 102}, "density_g_per_cm3": 4.95, "hydrostatic_bulk_modulus_GPa": 149, "bulk_modulus_bounds_GPa": [149, 149], "shear_modulus_bounds_GPa": [83.6, 96.2], "universal_anisotropy_index": 0.76, "bulk_over_shear_modulus": 1.66, "young_moduli_along_x_y_z_GPa": [281, 229, 288], "linear_compressibilities_along_x_y_z_per_TPa": [2.45, 2.19, 2.08], "longitudinal_sound_speed_km_per_s": 7.37, "transverse_sound_speed_km_per_s": 4.26, "mean_sound_speed_km_per_s": 4.73, "debye_temperature_K": 632, "minimum_lattice_thermal_conductivity_W_per_m_K": 1.8}, "measured": ["Measured on Mg2SnO4 (spinel, Fd-3m): density 4.864 g/cm³ (X-ray density).", "Measured on Mg2SnO4 (Fd-3m): density 4.74 g/cm³.", "Measured on Mg2SnO4 (spinel, Fd-3m): longitudinal speed of sound 6.83 km/s (polycrystal).", "Measured on Mg2SnO4 (spinel, Fd-3m): transverse speed of sound 3.91 km/s (polycrystal)."], "structure": {"cell": {"a": 5.149, "b": 9.828, "c": 3.069}, "sites": [["Mg", "4g", 0.0191, 0.288, 0], ["Sn", "2b", 0, 0, 0.5], ["O", "4g", 0.2903, 0.5886, 0], ["O", "4h", 0.2196, 0.8243, 0.5]], "relaxed_in": "r²SCAN", "starting_structure": "a calculated one from the Materials Project"}, "ground_state": {"method": "r²SCAN", "program": "dft", "energy_above_hull_meV_per_atom": 43, "magnetic_order": "none"}, "notes_on_the_results": {"notes": ["The remaining notes are on the crystal's structure and ground state.", "The crystal's relaxation moved far from the starting structure.", "The crystal lies 43 meV per atom above another structure of this formula, one from Alexandria in space group P4_122."]}, "run_times": {"this_property": ["r²SCAN relaxation in a fixed cell for the elastic constants, 7 runs (14 atoms, 112 k-points): from 4 s (1 step) to 12 s (4 steps) on 16 vCPUs (AMD EPYC), summing to 63 s."]}}